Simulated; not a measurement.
{"formula": "Rh3Pd2Pt4", "space_group": "C2/m", "property": "orbital make-up of the electronic states", "method": {"name": "r²SCAN, with Löwdin's projections of the states", "program": "our DFT code", "known_error": "In our tests on 61 crystals, our DFT code and VASP agreed within 0.05 eV on a centre and 1 point on a share nine times in ten, but another choice of orbitals often changes a share by 10 to 60% of itself, and typically moves a centre by 0.1 eV, or by 0.3 for an early metal's d and 0.7 for a metal's p."}, "notes": ["Our DFT code projects the states on free atoms' orbitals, made orthogonal by Löwdin's method, and our own script averages over energy, so counts and shares are approximate.", "A shell's centre is the mean energy of the middle 80% of its filled states, over all its element's atoms, and its marks are the means around their 10% and 90% points. Its count includes its share of the bonds, so a formally empty shell has one too.", "Energies are from the Fermi level, and states are counted down to −12 eV. A shell may have gaps between its marks, so its centre is a mean and needn't be a level. Weight in a distant band can pull a mark far out, and the centre too.", "Densities of states are of both spins, and are converged to about 5%, except beside narrow peaks and in dips. Those at the Fermi level are averaged over about 0.1 eV, so beside a steep edge they take in its tail.", "The rest of the states lies in shells that aren't named, such as most elements' outer s, or in no orbital, as between the atoms. Most metals' empty p shells aren't projected on, so their neighbours' counts and shares take in part of that weight.", "These states are calculated without spin–orbit coupling, which would split Pt 5d.", "The remaining notes are on the crystal's structure and ground state.", "The magnetic orders were compared without spin–orbit coupling, which is strong on Rh, and can change which is lowest.", "r²SCAN can give a metal moments that are too large, or that the real one lacks, and can choose the wrong order."], "values": {"filled_shells": {"Rh 4d": {"electrons_per_atom": 8.2, "centre_eV": -2.69, "lower_mark_eV": -5.5, "upper_mark_eV": -0.5}, "Pd 4d": {"electrons_per_atom": 9.2, "centre_eV": -3.09, "lower_mark_eV": -5.4, "upper_mark_eV": -0.8}, "Pt 5d": {"electrons_per_atom": 8.9, "centre_eV": -3.5, "lower_mark_eV": -5.9, "upper_mark_eV": -0.8}}, "states_at_the_fermi_level_per_eV_per_atom": 1.15, "mean_states_per_eV_per_atom_in_ranges_from_the_fermi_level": {"−1.5 to 0 eV": 1.37, "−0.3 to 0 eV": 1.39, "0 to 0.3 eV": 1.08, "0 to 1.5 eV": 0.72}, "shares_at_the_fermi_level_percent": {"Rh 4d": 42, "Pt 5d": 39, "Pd 4d": 14, "the rest": 5}, "states_at_the_fermi_level_per_eV_per_atom_of_its_element": {"Rh 4d": 1.43, "Pd 4d": 0.71, "Pt 5d": 1.01}}, "structure": {"cell": {"a": 11.71, "b": 3.896, "c": 6.153, "beta": 108.4}, "sites": [["Rh", "2a", 0, 0, 0], ["Rh", "4i", 0.1095, 0, 0.6651], ["Pd", "4i", 0.3349, 0, 0.9988], ["Pt", "4i", 0.2231, 0, 0.3328], ["Pt", "4i", 0.4466, 0, 0.6664]], "relaxed_in": "r²SCAN", "starting_structure": "a calculated one from the Alexandria database"}, "ground_state": {"method": "r²SCAN", "program": "our DFT code", "energy_above_hull_meV_per_atom": 31, "magnetic_order": "ferromagnetic"}, "notes_on_the_results": {"notes": ["Within 1.5 eV of the Fermi level the density of states, per eV and atom and averaged over about 0.1 eV, is highest (1.61) at −0.35 eV. Within 1.5 eV of the Fermi level it is lowest (0.24) at the upper end of that range."]}, "run_times": {"this_property": ["Our DFT code, r²SCAN single point with density of states (9 atoms, 600 k-points, 3,564-point k-mesh for the density of states, spin-polarised): 2.0 min on 16 vCPUs (AMD EPYC)."]}}